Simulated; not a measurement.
{"formula": "Fe2NbIn", "space_group": "P4/mmm", "property": "optical response and colour of a metal", "method": {"name": "r²SCAN", "program": "dft", "known_error": "In our tests on 21 metals, its reflectance near 633 nm missed the measured one by 4 percentage points in the median, but by 19 to 28 in copper, TiN and AuAl₂, and in an earlier test by 38 in VN."}, "notes": ["The spectrum is that of independent particles, without local fields or spin–orbit coupling. The free electrons' damping isn't calculated, but taken as 0.1 eV. The transitions between bands are smeared by 0.1 eV, and their lifetimes, which would smooth peaks and dips, are left out.", "A reflectance is a flat surface's at normal incidence, and the colour is that of its mirror reflection in daylight. They and ε are means over polarisations. The film is free-standing and has that mean ε, and the sunlight is AM1.5G. The sphere is far smaller than the wavelength, and a value for a range is a mean over photon energy.", "These are the figures of the magnetic order that is given, and can change much with that order. The plasma energy and colour can be far off if the moments are false.", "The lowest plasmon is taken as the first energy at which ε₁ rises through zero with an ε₂ under 2, or under 5 if that zero is sharp. The strongest peak of energy loss can lie far higher. Over 8 eV ε₁ often grazes zero, so the plasmon can be many eV wide, and another zero could have counted. Its energy hasn't been tested against measurement.", "The remaining notes are on the crystal's structure and ground state.", "r²SCAN puts the magnetic metals Cr, Fe and Co too low in energy beside many of their compounds, so one that has been made can seem unstable, most of all where that element is among its competing phases.", "r²SCAN can give a metal moments that are too large, or that the real one lacks, and can choose the wrong order."], "values": {"unscreened_plasma_energy_of_free_electrons_eV": 2.56, "least_unscreened_plasma_energy_over_polarisations_eV": 2.32, "polarisation_of_plasmon_and_onset": "along c", "lowest_plasmon_eV": 16.68, "interband_onset_eV": null, "reflectance_percent": {"450 nm": 54, "550 nm": 57, "633 nm": 60, "650 nm": 60}, "permittivity_at_633_nm": {"ε1": 0.77, "ε2": 31}, "interband_ε2": {"0.5 eV": 38, "0.75 eV": 39, "1 eV": 41, "1.25 eV": 36, "1.5 eV": 34, "2 eV": 30, "3 eV": 17, "5 eV": 9.5}, "colour_CIELAB": {"L*": 80, "a*": 1, "b*": 3, "C*": 3}, "sunlight_absorbed_by_an_opaque_piece_percent": 42, "daylight_through_a_10_nm_film_percent": 17, "width_of_hyperbolic_range_eV": 0.0, "absorption_of_a_small_sphere_in_water_um2_per_um3": {"400 to 700 nm": 12, "700 to 1350 nm": 3.5}, "mean_interband_ε2_from_800_to_2500_nm": 38}, "structure": {"cell": {"a": 4.336, "c": 3.267}, "sites": [["Nb", "1a", 0, 0, 0], ["Fe", "2e", 0, 0.5, 0.5], ["In", "1c", 0.5, 0.5, 0]], "relaxed_in": "r²SCAN", "starting_structure": "a guess, made by putting other elements into a known structure and scaling its cell"}, "ground_state": {"method": "r²SCAN", "program": "dft", "energy_above_hull_meV_per_atom": 148, "magnetic_order": "antiferromagnetic"}, "notes_on_the_results": {"notes": ["The free electrons' plasma energy is 2.56 eV (2.3 across c and 3.0 along c). The plasmon is given for light polarised along c, where the crystal conducts best. That polarisation's ε₁ first rises through zero at 0.55 eV, but with an ε₂ of 38 that is too damped to count as a plasmon. The lowest zero that is sharp, or has little loss, is the plasmon at 16.68 eV.", "Up to 8 eV, the mean ε₂ of the transitions between bands has a local peak of 46 at 0.9 eV. For light polarised along c, the ε₂ of the transitions between bands is already over 1 at 0.3 eV, the lowest energy that is looked at, so no onset is given. A clear window, in which it stays under 1 just above the plasmon, is looked for only where the plasmon lies under 5 eV.", "At 633 nm, by axis, ε is −1.2 + 26i across c and 4.8 + 41i along c. Depending on the polarisation, it reflects 59% across c and 63% along c, a contrast of 4 points.", "The absorption of a small sphere of it in water has no strong, clear peak between 0.5 and 5 eV, but rises to 55 μm² per μm³ by 5 eV. The sphere's plasmon needs ε₁ near −3.5 and a small ε₂.", "From 1.74 eV to 2.13 eV, ε₁ is negative for one polarisation and positive for another, and that is the widest of several such stretches. But to count as hyperbolic it has to be larger in size than ε₂ in both, and no such range is 0.05 eV wide. Within that stretch it comes nearest at 2.00 eV, where ε is −2.0 + 25i across c and 3.3 + 39i along c."]}, "run_times": {"this_property": ["r²SCAN single point with independent-particle optics (8 atoms, 720 k-points, 180-point k-mesh for the optics, 127 bands, k·p interpolation between the k-points, spin-polarised): 1.8 min on 4 vCPUs (AMD EPYC)."]}}